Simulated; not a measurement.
{"formula": "Y3ZnSn3", "space_group": "C2/m", "property": "Mössbauer parameters", "of": {"nucleus": "119Sn"}, "method": {"name": "r²SCAN", "program": "dft", "known_error": "In our tests its isomer shifts missed 27 measured ones by 0.12 mm/s on average, and its splittings were typically a quarter off, and too large for tin(II)."}, "notes": ["The parameters are for atoms at rest. Velocities are for the γ ray of 23.87 keV. The splitting has the sign of eQVzz, for the excited level's tabulated quadrupole moment Q of −132 mb (Stone, IAEA, INDC(NDS)-0833, 2021). A site's number counts its element's sites in the structure's order.", "The hyperfine field rests on the calculated magnetic order, leaves out its orbital and dipolar parts, and isn't given as a value. At Sb in Pd₂MnSb it was 15% too large (Phys. Rev. C 13, OSTI 7362589).", "The isomer shift is against CaSnO₃ or SnO₂, from the density at the nucleus by a straight line that is fitted to the measured shifts of 27 sites. How well it ranks similar crystals hasn't been tested.", "Spin–orbit coupling is left out, which can move the gradients at and beside Sn. In our tests it moved some heavy elements' by next to nothing, and Bi's in Bi₂Se₃ by over half.", "The gradients are those of the magnetic state, whose order, uneven filling of the orbitals or slight distortion can give a site a gradient or an asymmetry that the structure's symmetry forbids.", "Where the asymmetry is near 1, the signs and Vzz's axis say little."], "caution": "The crystal's structure or ground state is in some doubt; see the notes after the results.", "structure": {"cell": {"a": 11.375, "b": 4.427, "c": 14.907, "beta": 108.55}, "sites": [["Y", "4i", 0.0165, 0, 0.3805], ["Y", "4i", 0.1013, 0, 0.9219], ["Y", "4i", 0.2343, 0, 0.2309], ["Zn", "4i", 0.2783, 0, 0.6198], ["Sn", "4i", 0.3522, 0, 0.4545], ["Sn", "4i", 0.3734, 0, 0.9235], ["Sn", "4i", 0.49, 0, 0.77]], "relaxed_in": "r²SCAN", "starting_structure": "a calculated one from the Alexandria database"}, "values": {"sites": {"Sn1": {"isomer_shift_mm_per_s": 1.88, "quadrupole_splitting_mm_per_s": -1.03, "Vzz_1e21_V_per_m2": 11.9, "asymmetry": 0.51, "Vzz_axis": "along a", "contact_hyperfine_field_T": null}, "Sn2": {"isomer_shift_mm_per_s": 1.89, "quadrupole_splitting_mm_per_s": 1.11, "Vzz_1e21_V_per_m2": -13.2, "asymmetry": 0.28, "Vzz_axis": "along b", "contact_hyperfine_field_T": null}, "Sn3": {"isomer_shift_mm_per_s": 1.83, "quadrupole_splitting_mm_per_s": 1.09, "Vzz_1e21_V_per_m2": -11.7, "asymmetry": 0.89, "Vzz_axis": "along b", "contact_hyperfine_field_T": null}}, "mean_isomer_shift_mm_per_s": 1.86}, "ground_state": {"method": "r²SCAN", "program": "dft", "energy_above_hull_meV_per_atom": 44, "magnetic_order": "ferromagnetic", "kind_of_order_is_decided_in_this_method": false}, "notes_on_the_results": {"notes": ["At Sn1 the calculation gives a contact hyperfine field of −3.4 T, counted as positive along the crystal's net spin moment.", "At Sn2 the calculation gives a contact hyperfine field of +1.9 T, counted as positive along the crystal's net spin moment.", "At Sn3 the calculation gives a contact hyperfine field of −0.7 T, counted as positive along the crystal's net spin moment.", "By Löwdin's projections, Sn1's valence shell holds 1.48 s and 3.35 p electrons, of which the p orbital along the axis of Vzz holds 0.99 electrons, and the two across it 1.18 each on average; Sn2's valence shell holds 1.35 s and 3.07 p electrons, of which the p orbital along the axis of Vzz holds 1.15 electrons, and the two across it 0.96 each on average; Sn3's valence shell holds 1.36 s and 3.24 p electrons, of which the p orbital along the axis of Vzz holds 1.16 electrons, and the two across it 1.04 each on average. These counts move charge from anions to cations, so they compare only between sites with like neighbours, and to about 0.03 electron. In our tests an imbalance of under 0.2 electron followed the gradient poorly. In a few test crystals an s electron was worth about +3.6 mm/s of shift, and a p electron −0.4.", "The remaining notes are on the crystal's structure and ground state.", "The magnetic order is undecided, since the lowest states are too close to rank with confidence. DFT often gives a metal weak moments that the real one lacks, so this one's may not be real."]}, "run_times": {"this_property": ["r²SCAN single point with electric field gradients, 2 runs (14 atoms, spin-polarised): 85 s (288 k-points) and 2.0 min (576 k-points) on 16 vCPUs (AMD EPYC).", "r²SCAN single point (14 atoms, 288 k-points, spin-polarised): 1.9 min on 16 vCPUs (AMD EPYC).", "Together these used 86 vCPU-minutes."]}}